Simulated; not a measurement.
{"formula": "La3SbN2", "space_group": "Pmmn", "property": "Mössbauer parameters", "of": {"nucleus": "121Sb"}, "method": {"name": "r²SCAN", "program": "dft", "known_error": "In our tests its isomer shifts missed 16 measured ones by 0.5 mm/s on average, and its quadrupole couplings missed 83 measured ones of various elements, three of them Sb's, by 10% in the median."}, "notes": ["The parameters are for atoms at rest. Velocities are for the γ ray of 37.13 keV. The coupling is eQVzz, for the ground level's tabulated quadrupole moment Q of −543 mb (Stone, IAEA, INDC(NDS)-0833, 2021).", "The isomer shift is against InSb, from the density at the nucleus by a straight line that is fitted to the measured shifts of 16 sites. In our tests that line put InSb itself at +0.47 mm/s, and not at zero. How well it ranks similar crystals hasn't been tested.", "Spin–orbit coupling is left out, which can move the gradients at and beside Sb. In our tests it moved some heavy elements' by next to nothing, and Bi's in Bi₂Se₃ by over half."], "caution": "The crystal's structure or ground state is in some doubt; see the notes after the results.", "values": {"sites": {"Sb": {"isomer_shift_mm_per_s": 1.19, "quadrupole_coupling_mm_per_s": 2.08, "Vzz_1e21_V_per_m2": -4.75, "asymmetry": 0.45, "Vzz_axis": "along a"}}}, "structure": {"origin_choice": 2, "cell": {"a": 4.385, "b": 12.608, "c": 5.341}, "sites": [["La", "2a", 0.25, 0.25, 0.2226], ["La", "4e", 0.25, 0.0258, 0.7498], ["Sb", "2b", 0.25, 0.75, 0.3077], ["N", "4e", 0.25, 0.0588, 0.1826]], "relaxed_in": "r²SCAN", "starting_structure": "a calculated one from the Alexandria database"}, "ground_state": {"method": "r²SCAN", "program": "dft", "energy_above_hull_meV_per_atom": 13, "magnetic_order": "none"}, "notes_on_the_results": {"notes": ["By Löwdin's projections, Sb's valence shell holds 1.59 s and 3.97 p electrons, of which the p orbital along the axis of Vzz holds 1.33 electrons, and the two across it 1.32 each on average. These counts move charge from anions to cations, so they compare only between sites with like neighbours, and to about 0.03 electron. In our tests an imbalance of under 0.2 electron followed the gradient poorly. In a few test crystals an s electron was worth about −19 mm/s of shift, and a p electron +1.", "The remaining notes are on the crystal's structure and ground state.", "In r²SCAN, a gap as narrow as this crystal's is often half the real one, or less."]}, "run_times": {"this_property": ["r²SCAN single point with electric field gradients (12 atoms, 120 k-points): 18 s on 4 vCPUs (AMD EPYC).", "r²SCAN single point (12 atoms, 120 k-points): 22 s on 4 vCPUs (AMD EPYC).", "Together these used 2.7 vCPU-minutes."]}}